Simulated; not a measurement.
{"formula": "CoBr2", "space_group": "P-3m1", "property": "the electronic and static permittivities, Born charges and optical vibrations at Γ", "method": {"name": "the dielectric response, starting from the crystal as relaxed in r²SCANh", "program": "our DFT code", "run_in": "r²SCAN+rVV10, with HSE06's ε∞", "as_run": ["A magnet's response isn't set up here in r²SCANh, so the crystal was relaxed again in r²SCAN+rVV10. Its cell is then 6.7% smaller, and its gap on the k-mesh is 1.49 eV."], "in_general": "Perturbation theory gives the electronic permittivity and, except in most magnets, the Born charges. Where it can't take the ground state's functional, another stands in. Harmonic vibrations give the ions' part. Against measurements, r²SCAN's electronic permittivity was typically 5% off (HSE06's 2%), at worst 31% high or 66% low, and the top frequency 3%. Across 120 crystals, r²SCAN's static permittivity was typically 4% off below 20, and 21% above. Our DFT code gives the electrons' response and force constants. A repeat uses VASP. Our own scripts take slopes where runs give only forces or Berry phases, impose symmetry and sum rules, find the modes, and apply Gonze and Lee's formulas."}, "values": {"electronic_permittivity": "4.09 (in HSE06, on the structure from r²SCAN+rVV10)", "static_permittivity": 6.2, "refractive_index": "2.024 (in HSE06, on the structure from r²SCAN+rVV10)", "birefringence": "0.208 (in HSE06, on the structure from r²SCAN+rVV10)", "lowest_optical_vibration_at_Γ_in_cm⁻¹": "103 (in r²SCAN+rVV10)", "highest_vibration_at_Γ_without_the_longitudinal_shift_in_cm⁻¹": "196 (in r²SCAN+rVV10)", "highest_vibration_at_Γ_with_the_longitudinal_shift_in_cm⁻¹": 225}, "structure": {"cell": {"a": 3.754, "c": 6.371}, "sites": [["Co", "1a", 0, 0, 0], ["Br", "2d", "1/3", "2/3", 0.2239]], "relaxed_in": "r²SCANh", "starting_structure": "a calculated one from the Materials Project"}, "notes_on_the_results": {"notes": ["A magnet's response isn't set up here in r²SCANh, so the crystal was relaxed again in r²SCAN+rVV10. Its cell is then 6.7% smaller, and its gap on the k-mesh is 1.49 eV.", "Our DFT code calculated the vibrations at Γ and the Born charges in r²SCAN+rVV10, from the forces and the Berry phases with atoms moved, for the relaxed crystal, in its magnetic order. Perturbation theory here doesn't take that functional with spin, so the electronic permittivity is HSE06's, on the same structure. The field's k-mesh was a little too coarse. So the response is corrected by half of the change that PBEsol+U shows from that mesh to a converged one, since HSE06's electronic permittivity changed by about that share in our tests. Uncorrected, its mean is 4.06. In our tests HSE06's electronic permittivity was 5% below the measured one in MnO, and 7 to 25% below PBEsol+U's in four oxides.", "Electronic permittivity ε∞, with the ions held: 4.37 in the plane of a and b and 3.54 along c, with a mean of 4.09. Well below the gap and above the vibrations, the mean gives a refractive index of 2.024, and the birefringence is 0.208, with the lower index for a field along c.", "Born charges in e, as means over directions: Co +1.98 (principal values +1.25, +2.34 and +2.34), Br −0.99 (principal values −1.17, −1.17 and −0.63).", "Static permittivity, with the ions free and the cell held: 7.16 in the plane of a and b and 4.19 along c, with a mean of 6.17. Of the 2.07 that the ions add to the mean, 1.86 comes from the vibration at 176 cm⁻¹ (kinetic energy 73% Co and 27% Br) and 0.21 from that at 196 cm⁻¹ (73% Co and 27% Br). The polar vibrations' mean frequency, weighted by what each adds and taken over inverse squares, is 178 cm⁻¹.", "Optical vibrations at Γ, without the longitudinal shift, in cm⁻¹: 103 (×2), 164, 176* (×2), 196*. Those marked * are infrared-active. The lowest one's kinetic energy is 100% Br, and the highest one's 73% Co and 27% Br. With the field that a long polar wave brings, the highest frequency in any direction is 225 cm⁻¹.", "For comparison, the crystal was relaxed again and calculated wholly in PBEsol, with a U of 3.32 eV on Co, without dispersion forces. Its volume there is 4.3% larger. That gives a mean electronic permittivity of 4.50 and a static one of 6.35, with the lowest vibration at 100 cm⁻¹."], "on_the_method": {"caveats": ["Our DFT code calculated the vibrations at Γ and the Born charges in r²SCAN+rVV10, from the forces and the Berry phases with atoms moved, for the relaxed crystal, in its magnetic order. Perturbation theory here doesn't take that functional with spin, so the electronic permittivity is HSE06's, on the same structure. The field's k-mesh was a little too coarse. So the response is corrected by half of the change that PBEsol+U shows from that mesh to a converged one, since HSE06's electronic permittivity changed by about that share in our tests. Uncorrected, its mean is 4.06. In our tests HSE06's electronic permittivity was 5% below the measured one in MnO, and 7 to 25% below PBEsol+U's in four oxides."]}}, "run_times": {"this_calculation": ["Our DFT code, r²SCAN+rVV10 single point (6 atoms, 72 k-points, spin-polarised): 13 s on 4 vCPUs (AMD EPYC).", "Our DFT code, r²SCAN+rVV10 relaxation (6 atoms, 72 k-points, spin-polarised, 8 steps): 36 s on 4 vCPUs (AMD EPYC).", "Our DFT code, r²SCAN+rVV10 relaxation (6 atoms, 300 k-points, spin-polarised, 3 steps): 20 s on 16 vCPUs (Intel Xeon).", "Our DFT code, r²SCAN+rVV10 single point with band energies (6 atoms, 300 k-points, bands at 61 k-points, spin-polarised): 8 s on 16 vCPUs (AMD EPYC).", "Our DFT code, r²SCAN+rVV10 single point with band energies (6 atoms, 300 k-points, bands at 28 k-points, spin-polarised): 15 s on 4 vCPUs (AMD EPYC).", "Our DFT code, r²SCAN+rVV10 finite-difference Γ-point phonons with their ground state (6 atoms, 144 k-points, spin-polarised): 2.1 min on 16 vCPUs (Intel Xeon).", "Our DFT code, r²SCAN+rVV10 single point with Berry-phase polarisation, 4 runs (6 atoms, 192 k-points, spin-polarised): 23 to 61 s each on 4 vCPUs (AMD EPYC), summing to 3.4 min.", "Our DFT code, HSE06 single point (6 atoms, 36 k-points, spin-polarised): 26 s on 16 vCPUs (AMD EPYC).", "Our DFT code, HSE06 DFPT permittivity and Born charges with their ground state (6 atoms, 36 k-points, spin-polarised): 4.1 min on 16 vCPUs (AMD EPYC).", "Our DFT code, PBEsol+U single point, 7 runs (6 atoms, spin-polarised): from 1 s (50 k-points, light settings) to 4 s (72 k-points) on 4 vCPUs (AMD EPYC), summing to 14 s.", "Our DFT code, PBEsol+U search for the lowest filling of the orbitals, 3 runs (6 atoms, 36 k-points, spin-polarised, light settings): 1 to 5 s each on 4 vCPUs (AMD EPYC), summing to 7 s.", "Our DFT code, PBEsol+U single point with band energies, 4 runs (6 atoms, 300 k-points, spin-polarised): from 3 s (bands at 14 k-points) to 6 s (bands at 62 k-points) on 4 vCPUs (AMD EPYC), summing to 18 s.", "Our DFT code, PBEsol+U DFPT permittivity and Born charges with their ground state (6 atoms, 36 k-points, spin-polarised): 12 s on 4 vCPUs (AMD EPYC).", "Our DFT code, PBEsol+U DFPT permittivity and Born charges with their ground state (6 atoms, 144 k-points, 192-point k-mesh for the field's response in a reduced basis, 1,600-point k-mesh for the sum of the electric susceptibility, spin-polarised): 1.8 min on 16 vCPUs (Intel Xeon).", "Our DFT code, PBEsol+U relaxation, 2 runs (6 atoms, spin-polarised): 11 s (300 k-points, 4 steps) and 16 s (72 k-points, 11 steps) on 4 vCPUs (AMD EPYC).", "Our DFT code, PBEsol+U DFPT Γ-point phonons, permittivity and Born charges with their ground state (6 atoms, 144 k-points, 192-point k-mesh for the field's response in a reduced basis, 1,600-point k-mesh for the sum of the electric susceptibility, spin-polarised): 2.4 min on 16 vCPUs (Intel Xeon).", "Together these used 3.4 vCPU-hours."]}}